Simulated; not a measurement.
{"formula": "La3Cu3Zn8", "space_group": "Immm", "property": "electric field gradients and quadrupole couplings", "method": {"name": "r²SCAN", "program": "dft", "known_error": "In our tests on 74 crystals, 83 quadrupole couplings of various elements lay typically 10% from the measured ones, and within 25% four times in five, though small ones can be far off."}, "notes": ["The gradients are for atoms at rest. Vzz is the tensor's principal value of largest size. A coupling is the size of eQVzz/h, for the isotope's tabulated quadrupole moment Q (Stone, IAEA, INDC(NDS)-0833, 2021). A site's number counts its element's sites in the structure's order."], "caution": "Some of these results are doubtful; see the notes after them.", "structure": {"cell": {"a": 4.429, "b": 8.969, "c": 13.076}, "sites": [["La", "2a", 0, 0, 0], ["La", "4i", 0, 0, 0.301], ["Cu", "2d", 0.5, 0, 0.5], ["Cu", "4h", 0, 0.1947, 0.5], ["Zn", "8l", 0, 0.2903, 0.1227], ["Zn", "8l", 0, 0.3541, 0.3398]], "relaxed_in": "r²SCAN", "starting_structure": "a calculated one from the Alexandria database"}, "values": {"sites": {"La1": {"Vzz_1e21_V_per_m2": 2.34, "asymmetry": 0.88, "isotope": "139La", "quadrupole_coupling_size_MHz": 11.7, "highest_NQR_line_MHz": 2.29}, "La2": {"Vzz_1e21_V_per_m2": -6.12, "asymmetry": 0.82, "isotope": "139La", "quadrupole_coupling_size_MHz": 30.5, "highest_NQR_line_MHz": 6.07}, "Cu1": {"Vzz_1e21_V_per_m2": -1.88, "asymmetry": 0.6, "Vzz_axis": "along c", "isotope": "63Cu", "quadrupole_coupling_size_MHz": 9.98, "highest_NQR_line_MHz": 5.28}, "Cu2": {"Vzz_1e21_V_per_m2": 3.42, "asymmetry": 0.22, "Vzz_axis": "along b", "isotope": "63Cu", "quadrupole_coupling_size_MHz": 18.2, "highest_NQR_line_MHz": 9.17}, "Zn1": {"Vzz_1e21_V_per_m2": 5.44, "asymmetry": 0.09, "isotope": "67Zn", "quadrupole_coupling_size_MHz": 16.1, "highest_NQR_line_MHz": 4.81}, "Zn2": {"Vzz_1e21_V_per_m2": 4.26, "asymmetry": 0.85, "isotope": "67Zn", "quadrupole_coupling_size_MHz": 12.6, "highest_NQR_line_MHz": 3.41}}}, "ground_state": {"method": "r²SCAN", "program": "dft", "energy_above_hull_meV_per_atom": 57, "magnetic_order": "none"}, "notes_on_the_results": {"notes": ["By Löwdin's projections, Cu1's d orbitals hold 9.78 electrons, and dxy + dx²−y² − (dxz + dyz)/2 − dz² is +0.03, with z along the axis of Vzz; Cu2's d orbitals hold 9.78 electrons, and dxy + dx²−y² − (dxz + dyz)/2 − dz² is −0.01, with z along the axis of Vzz. These counts move charge from anions to cations, so they compare only between sites with like neighbours, and to about 0.03 electron. A positive imbalance makes Vzz more positive, but uneven p orbitals, which aren't counted, often outweigh it.", "At La1, La2, Zn1 and Zn2, a coarser mesh of k-points may change the gradient by up to a quarter, or by 0.04 × 10²¹ V/m² where it is small.", "Where the asymmetry is near 1, Vzz's sign and axis say little."]}, "run_times": {"this_property": ["r²SCAN single point with electric field gradients, 2 runs (14 atoms): 17 s (400 k-points) and 29 s (768 k-points) on 16 vCPUs (AMD EPYC).", "r²SCAN single point (14 atoms, 400 k-points): 28 s on 16 vCPUs (AMD EPYC).", "Together these used 20 vCPU-minutes."]}}